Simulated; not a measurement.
{"formula": "Ba3SrCa2Mo2O12", "space_group": "P-4m2", "property": "electric field gradients and quadrupole couplings", "method": {"name": "r²SCAN", "program": "dft", "known_error": "In our tests on 74 crystals, 83 quadrupole couplings of various elements lay typically 10% from the measured ones, and within 25% four times in five, though small ones can be far off."}, "notes": ["The gradients are for atoms at rest. Vzz is the tensor's principal value of largest size. A coupling is the size of eQVzz/h, for the isotope's tabulated quadrupole moment Q (Stone, IAEA, INDC(NDS)-0833, 2021). A site's number counts its element's sites in the structure's order.", "The remaining notes are on the crystal's structure and ground state.", "The gap in r²SCAN is typically 20 to 30% too narrow, by our tests."], "values": {"sites": {"Ba1": {"Vzz_1e21_V_per_m2": -0.44, "asymmetry": 0.0, "isotope": "137Ba", "quadrupole_coupling_size_MHz": 2.51, "highest_NQR_line_MHz": 1.25}, "Ba2": {"Vzz_1e21_V_per_m2": 0.63, "asymmetry": 0.0, "isotope": "137Ba", "quadrupole_coupling_size_MHz": 3.62, "highest_NQR_line_MHz": 1.81}, "Ba3": {"Vzz_1e21_V_per_m2": 0.47, "asymmetry": 0.0, "isotope": "137Ba", "quadrupole_coupling_size_MHz": 2.67, "highest_NQR_line_MHz": 1.34}, "Sr": {"Vzz_1e21_V_per_m2": -0.33, "asymmetry": 0.0, "isotope": "87Sr", "quadrupole_coupling_size_MHz": 2.41, "highest_NQR_line_MHz": 0.402}, "Ca": {"Vzz_1e21_V_per_m2": 0.19, "asymmetry": 0.71, "isotope": "43Ca", "quadrupole_coupling_size_MHz": 0.188, "highest_NQR_line_MHz": 0.038}, "Mo": {"Vzz_1e21_V_per_m2": 0.43, "asymmetry": 0.58, "isotope": "95Mo", "quadrupole_coupling_size_MHz": 0.226, "highest_NQR_line_MHz": 0.064}, "O1": {"Vzz_1e21_V_per_m2": -0.88, "asymmetry": 0.59, "Vzz_axis": "along c (towards a neighbouring Mo)", "isotope": "17O", "quadrupole_coupling_size_MHz": 0.543, "highest_NQR_line_MHz": 0.154}, "O2": {"Vzz_1e21_V_per_m2": -0.64, "asymmetry": 0.02, "Vzz_axis": "along c (towards a neighbouring Mo)", "isotope": "17O", "quadrupole_coupling_size_MHz": 0.399, "highest_NQR_line_MHz": 0.12}, "O3": {"Vzz_1e21_V_per_m2": -0.77, "asymmetry": 0.42, "Vzz_axis": "at right angles to c (towards a neighbouring Mo)", "isotope": "17O", "quadrupole_coupling_size_MHz": 0.476, "highest_NQR_line_MHz": 0.138}}}, "structure": {"cell": {"a": 5.909, "c": 8.354}, "sites": [["Ba", "1a", 0, 0, 0], ["Ba", "1b", 0.5, 0.5, 0], ["Ba", "1c", 0.5, 0.5, 0.5], ["Sr", "1d", 0, 0, 0.5], ["Ca", "2g", 0, 0.5, 0.2493], ["Mo", "2g", 0, 0.5, 0.7463], ["O", "2g", 0, 0.5, 0.5184], ["O", "2g", 0, 0.5, 0.9771], ["O", "8l", 0.2281, 0.2693, 0.7462]], "relaxed_in": "r²SCAN", "starting_structure": "a calculated one from the Materials Project"}, "ground_state": {"method": "r²SCAN", "program": "dft", "energy_above_hull_meV_per_atom": 18, "magnetic_order": "none"}, "notes_on_the_results": {"notes": ["By Löwdin's projections, O1's p orbital along the axis of Vzz holds 1.64 electrons, and the two across it 1.64 each on average; O2's p orbital along the axis of Vzz holds 1.65 electrons, and the two across it 1.65 each on average; O3's p orbital along the axis of Vzz holds 1.64 electrons, and the two across it 1.65 each on average. These counts move charge from anions to cations, so they compare only between sites with like neighbours, and to about 0.03 electron. In our tests an imbalance of under 0.2 electron followed the gradient poorly."]}, "run_times": {"this_property": ["r²SCAN single point with electric field gradients (20 atoms, 150 k-points): 21 s on 4 vCPUs (AMD EPYC).", "r²SCAN single point (20 atoms, 150 k-points): 37 s on 4 vCPUs (AMD EPYC).", "Together these used 3.9 vCPU-minutes."]}}